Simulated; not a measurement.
{"formula": "CuMg2InSe4", "space_group": "Cm", "property": "quasiparticle band gap", "method": {"name": "G₀W₀ from HSE06 with the DFT code's correction for the incomplete basis, without phonons or spin–orbit coupling, but for the values that name the coupling", "program": "The DFT code, with the basis correction from", "known_error": "In our tests on 40 compounds of Cu, G₀W₀ from HSE06 with the basis correction and the self-energy's diagonal alone missed 27 measured band gaps by 0.2 eV on average (by 5% in the median) and by 0.9 at worst, and was too wide in 20 and too narrow in 7. It lay from 0.15 eV above to 0.96 eV above the 13 measured optical gaps, which excitons can lower, and differed from them by 14% in the median. Spin–orbit coupling was included in 1 of those tests."}, "notes": ["For the gap with spin–orbit coupling, each band edge is moved as the coupling moves it in r²SCAN.", "Coordinates of k are in the reciprocal axes of the conventional cell."], "caution": "Some of these results are doubtful; see the notes after them.", "values": {"band_gap_eV": 1.49, "gap_type": "direct, or nearly so", "valence_top_at": "Γ", "conduction_bottom_at": "Γ", "least_direct_gap_eV": 1.49, "numerical_error_eV": 0.25, "quasiparticle_weight_at_valence_top": 0.75, "quasiparticle_weight_at_conduction_bottom": 0.8, "gap_between_the_same_states_in_HSE06_eV": 1.03, "gap_between_the_same_states_with_bare_exchange_eV": 8.0, "band_gap_with_spin_orbit_eV": 1.48, "least_direct_gap_with_spin_orbit_eV": 1.48}, "structure": {"cell": {"a": 15.263, "b": 4.158, "c": 7.186, "beta": 118.16}, "sites": [["Cu", "2a", 0, 0, 0], ["Mg", "2a", 0.247, 0, 0.587], ["Mg", "2a", 0.743, 0, 0.0988], ["In", "2a", 0.4896, 0, 0.5177], ["Se", "2a", 0.1809, 0, 0.194], ["Se", "2a", 0.4372, 0, 0.809], ["Se", "2a", 0.6842, 0, 0.6994], ["Se", "2a", 0.9367, 0, 0.2609]], "relaxed_in": "r²SCAN+rVV10", "starting_structure": "a calculated one, made by putting other elements into a structure from the Materials Project or the Crystallography Open Database and relaxing it with the learned potential PET-OMat"}, "ground_state": {"method": "r²SCAN+rVV10", "program": "dft", "energy_above_hull_meV_per_atom": 45, "band_gap_eV": 0.25, "magnetic_order": "none"}, "notes_on_the_results": {"notes": ["Other k-points, in another valley or along a flat band, lie so near an edge in energy that whether the gap is direct is too close to tell. Taken at face value, the valence band is 0.03 eV lower at the zone-boundary point k = (1, 0, 0) than at Γ.", "On 72 k-points, with the screening and the empty bands cut off at 100 eV, G₀W₀'s gap is an unconverged 1.09 eV between the final edge states. Extrapolating the mesh, from 36 and 72 points, changes that by +0.03 eV. The DFT code's own correction for the incomplete basis, taken from two further runs on that finer mesh, one without it and one with it and with the program's own choice of bands and screening cutoff, changes it by +0.37 eV. The numerical error is about ±0.25 eV, mostly from the basis. The basis's share of that error isn't measured for this crystal, but is taken as 40% of the correction, and at least 0.25 eV.", "The compact d levels of Cu converge very slowly with the basis in GW, so where they form a band edge, the gap rests on the DFT code's correction for that basis, and may be off by a few tenths of an eV.", "Spin–orbit coupling changes r²SCAN's gap by under 0.02 eV.", "With the coupling, r²SCAN's least direct gap is 0.27 eV. Its bands are taken not to be inverted, since the states on the gap's two sides don't exchange their weights on the elements.", "As is usual, this G₀W₀ takes only the self-energy's diagonal, and linearises the quasiparticle equation. The weights Z are from the runs without the basis correction.", "The DFT code gives the quasiparticle levels and their correction for the basis, and our own scripts extrapolate them in k-points and interpolate them onto a denser mesh of k-points."]}, "run_times": {"this_property": ["G₀W₀@HSE06 quasiparticle energies with their ground state (8 atoms, 36 k-points, 514 bands, 100 eV screening cutoff): 40 s on 16 vCPUs (AMD EPYC).", "G₀W₀@HSE06 quasiparticle energies with their ground state (8 atoms, 72 k-points, 514 bands, 100 eV screening cutoff): 53 s on 60 vCPUs (Intel Xeon).", "r²SCAN+rVV10 single point with band energies (8 atoms, 135 k-points, bands at 27 k-points): 25 s on 4 vCPUs (AMD EPYC).", "G₀W₀@HSE06 quasiparticle energies without the basis correction, with their ground state (8 atoms, 72 k-points, 514 bands, 100 eV screening cutoff): 14 min on 4 vCPUs (Intel Xeon).", "G₀W₀@HSE06 quasiparticle energies with the basis correction, with their ground state (8 atoms, 72 k-points, 323 bands, 100 eV screening cutoff): 13 min on 4 vCPUs (Intel Xeon).", "r²SCAN single point, 2 runs (8 atoms): 10 s (48 k-points) and 22 s (192 k-points) on 4 vCPUs (Intel Xeon).", "r²SCAN single point with band energies, 2 runs (8 atoms, 135 k-points): 15 s (bands at 5 k-points) and 36 s (bands at 204 k-points) on 4 vCPUs.", "r²SCAN+SOC single point with band energies, 2 runs (8 atoms, 80 k-points): 15 s (bands at 9 k-points) and 25 s (with a search for the band edges over many further k-points) on 16 vCPUs (AMD EPYC).", "r²SCAN single point with band energies (8 atoms, 80 k-points, bands at 9 k-points): 17 s on 4 vCPUs (AMD EPYC).", "Together these used 3.2 vCPU-hours."]}}